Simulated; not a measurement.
{"formula": "SrSn3", "space_group": "R-3m", "property": "Bader charges", "method": {"name": "r²SCAN, with Bader's analysis of the density", "program": "our DFT code", "known_error": "In our tests on over 100 crystals, our DFT code's and VASP's mean charges of an element differed by 0.01 e in the median, and by about 0.3 e at most, in perchlorates, where our DFT code's match a calculation with all the electrons."}, "notes": ["Sites are numbered by element in the order of the structure's list, and are given only where an element's atoms differ by 0.05 e or more.", "A Bader charge is not an oxidation state: in a salt it's usually smaller, and in an alloy it also counts how the atoms share the space.", "Our own script averages the atoms' charges, and gives any maximum of the density on a bond between two like atoms of a non-metal or metalloid to those atoms.", "Electrons between the atoms, as in an electride, count as an atom's unless the density has a maximum there.", "The values leave out spin–orbit coupling.", "The remaining notes are on the crystal's structure and ground state.", "r²SCAN puts grey tin, the reference for Sn, about 0.1 eV per atom too far below white tin, the metal (against the real difference in Mehl et al., arXiv:2010.07168). So a metal's formation energy can be about 0.1 eV too high for each Sn atom, as our fit to measured intermetallics also finds, with a wide scatter. That changes its energy above the hull only where elemental Sn is a competing phase."], "values": {"mean_charges_e": {"Sr": 1.35, "Sn": -0.45}, "charges_of_unlike_sites_e": {"Sn1": -0.48, "Sn2": -0.42}, "mean_basin_volumes_Å3": {"Sr": 20.2, "Sn": 32.8}}, "structure": {"cell": {"a": 6.918, "c": 34.377}, "sites": [["Sr", "6c", 0, 0, 0.138], ["Sr", "6c", 0, 0, 0.2969], ["Sn", "18h", 0.1451, 0.8549, 0.4519], ["Sn", "18h", 0.1556, 0.8444, 0.0464]], "relaxed_in": "r²SCAN", "starting_structure": "a calculated one from the Materials Project"}, "ground_state": {"method": "r²SCAN", "program": "our DFT code", "energy_above_hull_meV_per_atom": 63, "magnetic_order": "none"}, "run_times": {"this_property": ["Our DFT code, r²SCAN single point with Bader charges (16 atoms, 196 k-points): 12 s on 16 vCPUs (AMD EPYC)."]}}